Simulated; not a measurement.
{"formula": "Sr3CuFe2O9", "space_group": "P-3m1", "property": "electric field gradients and quadrupole couplings", "method": {"name": "r²SCAN+U (U = 3 eV on Cu and 2.5 eV on Fe)", "program": "dft", "known_error": "In our tests on 74 crystals, none a known magnet or with a U, 83 quadrupole couplings lay typically 10% from the measured ones, but small ones can be far off, and in four salts with nearly degenerate d orbitals Fe's Mössbauer splittings were mostly 1.6 to 3 times too large."}, "notes": ["The gradients are those of the magnetic state, whose order, uneven filling of the orbitals or slight distortion can give a site a gradient or an asymmetry that the structure's symmetry forbids.", "The remaining notes are on the crystal's structure and ground state.", "r²SCAN+U can choose the wrong magnetic order, or give one to a crystal that really has none."], "caution": "Some of these results are doubtful; see the notes after them.", "structure": {"cell": {"a": 5.442, "c": 6.677}, "sites": [["Sr", "1a", 0, 0, 0], ["Sr", "2d", "1/3", "2/3", 0.336], ["Cu", "1b", 0, 0, 0.5], ["Fe", "2d", "1/3", "2/3", 0.8298], ["O", "3e", 0.5, 0, 0], ["O", "6i", 0.1707, 0.8293, 0.6735]], "relaxed_in": "r²SCAN+U (U = 3 eV on Cu and 2.5 eV on Fe)", "starting_structure": "a calculated one from the Alexandria database"}, "values": {"sites": null}, "ground_state": {"method": "r²SCAN+U", "program": "dft", "energy_above_hull_meV_per_atom": 57, "magnetic_order": "ferrimagnetic"}, "notes_on_the_results": {"notes": ["The gradients are for atoms at rest. Vzz is the tensor's principal value of largest size, in 10²¹ V/m², and η its asymmetry. C_Q is the size of eQVzz/h, for ⁶³Cu, which has spin 3/2 and Q = −220 mb (Stone, IAEA, INDC(NDS)-0833, 2021). A site's number counts its element's sites in the structure's order. None is given as a value, since a gradient at Cu didn't settle.", "The gradient at Cu didn't settle, since its Vzz of about +0.22 changes by 0.22 on a coarser mesh of k-points.", "Vzz at other sites: Sr1 −0.66, Sr2 +0.44, Fe +0.28, O1 +13.4, O2 +13.0.", "At another element's site that isn't called unsure, a coarser mesh of k-points may change the gradient by up to a quarter, or by 0.04 × 10²¹ V/m² where it is small.", "The remaining notes are on the crystal's structure and ground state.", "Against the structure on which the magnetic orders were first compared, the lowest one's relaxation strains the crystal by up to 1.8% and shifts atoms by up to 0.10 Å.", "The electrons with a U may settle in several states, and this is the lowest that a search found in this cell.", "The crystal comes out as a metal with its U, which suits insulators: a U favours moments, and an order of charges or orbitals that would open a gap can be missed."]}, "run_times": {"this_property": ["r²SCAN+U single point with electric field gradients, 2 runs (15 atoms, spin-polarised): 51 s (486 k-points) and 89 s (1,152 k-points) on 16 vCPUs (AMD EPYC)."]}}